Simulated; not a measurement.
{"material": "amorphous SiO₂/largely crystalline HfO₂ with an oxide layer of 75% Pb and 25% V", "family": "dipole layers between amorphous silica and largely crystalline hafnia", "design": {"dopant": "Pb", "codopant": "V", "share": 25}, "added_cations_1e14_per_cm2": {"Pb": 5.44, "V": 1.81}, "method": "Learned potentials made this structure. NEP89 quenched the two films, and PET-MAD relaxed them, and then, with every mass set to 25 u, melted the middle of the stack at 5000 K, held it at 3200 K for 4.5 ps, cooled it to 1400 K in 9 ps and then to 100 K, and relaxed it. r²SCAN at 500 eV (PAW, Γ point, dipole correction) then relaxed it for up to 12 steps, towards 0.12 eV/Å. Atoms tagged 0 stayed where the potentials put them, and those tagged 2 moved as one body. The undoped stacks' and crystalline oxides' values were calculated beforehand in the DFT code, with the same PAW files. A threshold shift is the vacuum step of a blank, which is the same stack with a layer of HfO₂, less this stack's.", "check_against_measurements": "This method missed its check: for six elements, differences between mean shifts were 0.32 V off, where 0.25 was allowed and predicting no change gives 0.44. That supports a large change's direction, and not its size. The other quantities are unchecked. No measured shift was compared for Pb. No measured shift was compared for V.", "limits": "There is no silicon channel, gate metal or fixed charge, and the layer was put at the interface by hand. The potentials have no explicit long-range electrostatics. PET-MAD's energies favour large dipoles more than r²SCAN's do, so it probably exaggerates differences between layers. The slab's free faces can set its gap. The melt's height is fixed by an assumed volume for each oxide, which the added thickness mostly repeats.", "note": "This is one small glass. Its step scatters from glass to glass by 0.6 to 1.2 V, depending on the layer, so only the mean of many is a prediction. A state's shares are as the DFT code divides it among the atoms, and another division would give other shares.", "zero_of_the_shifts": "The blank only adds HfO₂ to HfO₂, which should shift nothing, yet its vacuum step lies 0.26 ± 0.05 V from that of the stack with no layer, for an unknown cause. So the zero of these shifts is unsure by about that much, and those from the blank were mostly more negative than the measured ones.", "threshold_shift_of_all_cells_V": {"mean": -0.784, "standard_error": 0.07, "cells": 127, "mean_from_the_stack_with_no_layer": -0.523}, "r2SCAN": {"vacuum_step_hafnia_less_silica_eV": -0.14, "slab_gap_eV": 1.916, "highest_filled_state_shares": {"O": 0.69, "Si": 0.01, "Hf": 0.02, "Pb": 0.27, "V": 0.01}, "lowest_empty_state_shares": {"O": 0.25, "Si": 0.0, "Hf": 0.04, "Pb": 0.0, "V": 0.71}, "threshold_shift_V": -0.81, "largest_force_left_eV_per_angstrom": 0.114, "dopants": {"Pb": {"effective_coordination_number": 3.14, "oxygen_bond_angstrom": 2.297, "share_of_its_oxygens_on_Si": 0.47, "share_of_its_oxygens_on_Hf": 0.53}, "V": {"effective_coordination_number": 3.89, "oxygen_bond_angstrom": 1.744, "share_of_its_oxygens_on_Si": 0.0, "share_of_its_oxygens_on_Hf": 0.88}}, "Si_O_Si_bridges": 44, "oxygens_on_one_Si": 8, "O_O_bonds": 0}, "structure_from_the_learned_potentials": {"cell_angstrom": [10.5, 10.5, 30.0], "elements": "O O O O Si O O Si O O O Si O O Si O O Si O O O O O O O O O O Si O Si O Si O O Si O Si O O O O Si O Si O O Si O O Si Si Si O O Si O O O O O Si Si O Si Si O Si Si Si O O O O O O O O O O Hf Hf Hf Hf Hf O Hf O O Hf Hf O O O O O O O O Hf O O O Hf Hf O Hf O O Hf Hf O Hf O O Hf O O O O O O Hf O O Hf Hf Hf O O Hf Hf Hf O Hf O O O O O O O O O Pb Pb Pb O Pb O Pb Pb O O O O O O V V O O O", "tags": "0100001010110000100011001011011001110111011010101010100011111110001101102121212122212111221212222211221212211112222121111221121121112222111112211111111111111111111", "positions_angstrom": [[1.927, 1.31, 7.781], [0.736, 6.24, 12.123], [3.949, 4.829, 6.01], [0.362, 1.265, 5.66], [1.901, 1.433, 6.148], [4.692, 8.739, 5.526], [0.984, 2.597, 15.045], [2.369, 4.428, 6.14], [9.552, 1.048, 11.701], [0.579, 6.617, 7.584], [8.797, 5.588, 11.396], [1.457, 1.254, 14.275], [9.398, 4.539, 7.361], [5.057, 4.369, 8.211], [8.849, 8.543, 6.206], [2.846, 0.21, 5.634], [0.47, 8.926, 12.146], [0.757, 1.27, 8.898], [10.086, 7.746, 5.485], [2.122, 8.178, 6.005], [0.297, 7.505, 14.465], [7.313, 1.897, 11.035], [7.41, 8.107, 5.573], [7.438, 3.297, 8.586], [5.253, 3.104, 10.35], [5.612, 6.641, 6.82], [4.839, 7.84, 9.508], [2.415, 8.297, 10.596], [5.364, 5.053, 6.78], [10.452, 3.702, 12.011], [5.903, 2.439, 11.708], [6.166, 9.104, 7.644], [8.04, 3.655, 7.109], [1.365, 1.543, 12.649], [0.241, 5.114, 9.711], [8.829, 8.552, 9.355], [9.86, 1.13, 8.093], [8.148, 0.504, 11.091], [5.044, 1.112, 12.118], [0.728, 2.367, 10.067], [2.357, 2.89, 5.587], [8.527, 10.108, 9.764], [7.418, 6.348, 11.035], [6.804, 4.389, 6.299], [0.259, 2.146, 11.639], [1.598, 4.3, 7.596], [4.576, 9.028, 12.118], [5.981, 8.136, 6.336], [7.081, 10.0, 11.843], [1.528, 5.65, 5.385], [5.501, 10.199, 11.472], [9.491, 1.085, 6.506], [6.168, 3.968, 9.358], [8.904, 10.156, 6.054], [3.611, 9.394, 7.832], [0.962, 7.053, 6.067], [5.995, 3.511, 12.864], [10.339, 8.148, 9.805], [7.77, 7.636, 10.121], [1.071, 10.422, 9.802], [6.595, 5.345, 10.041], [0.924, 7.604, 13.018], [3.474, 7.876, 11.806], [8.875, 8.168, 7.78], [4.966, 9.235, 8.723], [0.256, 5.11, 8.099], [3.902, 6.34, 11.585], [10.318, 5.16, 11.304], [3.306, 9.262, 6.232], [0.935, 9.028, 10.581], [5.26, 10.353, 9.854], [8.444, 2.309, 6.286], [2.525, 6.687, 24.553], [9.369, 5.567, 21.007], [2.521, 1.438, 24.556], [4.536, 0.633, 18.719], [6.022, 9.127, 24.611], [7.664, 3.188, 18.921], [4.27, 1.477, 22.601], [9.114, 10.204, 17.009], [9.523, 5.316, 23.081], [4.273, 2.73, 24.185], [0.774, 7.979, 24.183], [9.319, 4.458, 19.162], [7.772, 7.98, 24.183], [0.527, 0.561, 18.755], [9.462, 9.669, 19.058], [2.182, 8.88, 16.206], [7.772, 1.48, 22.6], [0.773, 2.729, 24.184], [0.892, 1.484, 20.473], [2.523, 9.128, 24.615], [1.913, 7.826, 20.154], [0.774, 4.201, 22.795], [0.769, 1.478, 22.599], [2.523, 3.879, 24.613], [9.522, 6.684, 24.553], [7.77, 6.729, 22.598], [2.381, 6.196, 17.62], [2.266, 8.073, 18.008], [6.021, 6.686, 24.553], [9.523, 3.875, 24.606], [9.516, 0.237, 20.922], [2.525, 0.066, 23.086], [10.446, 8.965, 15.83], [6.022, 1.437, 24.556], [6.023, 5.316, 23.082], [8.438, 8.565, 15.274], [6.014, 2.847, 20.834], [7.763, 7.046, 20.485], [4.236, 1.667, 20.411], [7.772, 9.453, 22.795], [6.023, 0.066, 23.086], [9.523, 9.124, 24.606], [6.023, 3.878, 24.61], [6.069, 4.339, 19.483], [4.271, 6.727, 22.596], [7.807, 8.461, 19.05], [4.083, 8.434, 18.937], [2.589, 0.402, 20.982], [5.962, 8.12, 20.647], [4.272, 4.2, 22.796], [4.272, 7.978, 24.183], [2.341, 2.859, 20.172], [5.941, 0.316, 20.906], [7.773, 2.73, 24.184], [5.948, 9.598, 19.127], [7.787, 1.736, 20.454], [4.273, 9.451, 22.796], [2.662, 5.577, 20.974], [2.747, 4.561, 18.992], [4.256, 7.032, 20.483], [9.524, 0.066, 23.084], [0.777, 9.452, 22.797], [2.523, 5.315, 23.083], [7.772, 4.202, 22.794], [2.304, 3.44, 17.35], [7.669, 5.696, 18.997], [7.702, 0.425, 19.01], [0.708, 5.528, 19.42], [6.141, 9.405, 17.04], [9.523, 1.434, 24.556], [0.772, 6.727, 22.599], [10.033, 4.304, 17.331], [1.225, 4.842, 15.878], [5.249, 5.47, 13.444], [3.942, 9.383, 14.924], [4.461, 3.246, 18.863], [10.165, 1.98, 16.844], [2.97, 0.836, 14.696], [3.457, 6.214, 9.372], [4.084, 2.056, 16.862], [9.733, 2.788, 20.273], [4.501, 5.69, 19.033], [2.569, 7.868, 13.193], [0.221, 8.4, 17.836], [6.049, 5.648, 21.021], [7.194, 0.519, 15.124], [7.578, 9.803, 16.107], [0.673, 6.748, 20.659], [0.419, 0.09, 14.801], [6.644, 6.664, 12.374], [9.868, 7.917, 20.424]]}, "structure_after_r2SCAN": {"cell_angstrom": [10.5, 10.5, 30.0], "elements": "O O O O Si O O Si O O O Si O O Si O O Si O O O O O O O O O O Si O Si O Si O O Si O Si O O O O Si O Si O O Si O O Si Si Si O O Si O O O O O Si Si O Si Si O Si Si Si O O O O O O O O O O Hf Hf Hf Hf Hf O Hf O O Hf Hf O O O O O O O O Hf O O O Hf Hf O Hf O O Hf Hf O Hf O O Hf O O O O O O Hf O O Hf Hf Hf O O Hf Hf Hf O Hf O O O O O O O O O Pb Pb Pb O Pb O Pb Pb O O O O O O V V O O O", "tags": "0100001010110000100011001011011001110111011010101010100011111110001101102121212122212111221212222211221212211112222121111221121121112222111112211111111111111111111", "positions_angstrom": [[1.927, 1.31, 7.781], [0.664, 6.299, 12.122], [3.949, 4.829, 6.01], [0.362, 1.265, 5.66], [1.901, 1.433, 6.148], [4.692, 8.739, 5.526], [0.352, 2.78, 15.054], [2.369, 4.428, 6.14], [9.528, 1.082, 11.661], [0.579, 6.617, 7.584], [8.738, 5.689, 11.364], [1.104, 1.53, 14.364], [9.398, 4.539, 7.361], [5.057, 4.369, 8.211], [8.849, 8.543, 6.206], [2.846, 0.21, 5.634], [0.421, 8.999, 12.112], [0.757, 1.27, 8.898], [10.086, 7.746, 5.485], [2.122, 8.178, 6.005], [0.088, 7.652, 14.406], [7.277, 1.903, 11.046], [7.41, 8.107, 5.573], [7.438, 3.297, 8.586], [5.226, 3.072, 10.316], [5.612, 6.641, 6.82], [4.824, 7.838, 9.5], [2.376, 8.29, 10.601], [5.364, 5.053, 6.78], [10.316, 3.77, 11.947], [5.863, 2.451, 11.698], [6.166, 9.104, 7.644], [8.04, 3.655, 7.109], [1.268, 1.77, 12.732], [0.22, 5.148, 9.705], [8.789, 8.566, 9.348], [9.86, 1.13, 8.093], [8.117, 0.514, 11.088], [5.005, 1.124, 12.121], [0.734, 2.372, 10.065], [2.357, 2.89, 5.587], [8.495, 10.122, 9.757], [7.341, 6.398, 11.004], [6.804, 4.389, 6.299], [0.193, 2.227, 11.622], [1.598, 4.3, 7.596], [4.507, 9.06, 12.122], [5.981, 8.136, 6.336], [7.051, 10.004, 11.838], [1.528, 5.65, 5.385], [5.468, 10.204, 11.48], [9.491, 1.085, 6.506], [6.154, 3.954, 9.356], [8.904, 10.156, 6.054], [3.611, 9.394, 7.832], [0.962, 7.053, 6.067], [5.96, 3.567, 12.811], [10.29, 8.147, 9.813], [7.681, 7.663, 10.054], [1.062, 10.411, 9.77], [6.538, 5.336, 10.055], [0.822, 7.681, 13.013], [3.394, 7.909, 11.86], [8.875, 8.168, 7.78], [4.966, 9.235, 8.723], [0.256, 5.11, 8.099], [3.857, 6.381, 11.654], [10.249, 5.24, 11.279], [3.306, 9.262, 6.232], [0.903, 9.032, 10.56], [5.244, 10.353, 9.857], [8.444, 2.309, 6.286], [2.18, 7.139, 24.315], [9.05, 6.032, 20.787], [2.176, 1.89, 24.318], [4.2, 1.031, 18.472], [5.678, 9.579, 24.374], [7.358, 3.567, 18.662], [3.925, 1.929, 22.364], [8.718, 10.481, 16.717], [9.179, 5.768, 22.844], [3.928, 3.183, 23.948], [0.43, 8.431, 23.946], [9.027, 4.832, 19.025], [7.427, 8.432, 23.945], [-0.105, 1.2, 18.438], [9.098, 10.101, 18.837], [1.902, 9.185, 16.006], [7.428, 1.932, 22.363], [0.429, 3.181, 23.946], [0.487, 1.949, 20.201], [2.179, 9.58, 24.377], [1.488, 8.305, 19.932], [0.43, 4.653, 22.558], [0.424, 1.931, 22.362], [2.179, 4.331, 24.375], [9.177, 7.136, 24.316], [7.426, 7.182, 22.361], [1.995, 6.588, 17.414], [1.96, 8.446, 17.824], [5.677, 7.138, 24.316], [9.179, 4.327, 24.369], [9.15, 0.648, 20.684], [2.181, 0.518, 22.849], [10.136, 9.196, 15.664], [5.678, 1.89, 24.318], [5.678, 5.768, 22.845], [8.143, 8.66, 15.135], [5.72, 3.28, 20.634], [7.448, 7.478, 20.237], [3.876, 2.073, 20.168], [7.428, 9.905, 22.558], [5.678, 0.518, 22.848], [9.179, 9.576, 24.369], [5.679, 4.33, 24.372], [5.765, 4.734, 19.267], [3.926, 7.18, 22.359], [7.452, 8.865, 18.76], [3.758, 8.808, 18.745], [2.204, 0.871, 20.71], [5.661, 8.56, 20.428], [3.928, 4.653, 22.558], [3.928, 8.43, 23.946], [1.899, 3.305, 19.831], [5.584, 0.749, 20.656], [7.429, 3.183, 23.946], [5.61, 9.997, 18.906], [7.433, 2.139, 20.229], [3.928, 9.903, 22.559], [2.365, 6.033, 20.706], [2.449, 4.98, 18.708], [3.995, 7.393, 20.255], [9.18, 0.518, 22.846], [0.432, 9.904, 22.559], [2.179, 5.768, 22.846], [7.428, 4.654, 22.557], [2.315, 3.935, 16.961], [7.391, 6.082, 18.786], [7.334, 0.837, 18.742], [0.369, 5.954, 19.221], [5.739, 9.697, 16.761], [9.179, 1.886, 24.318], [0.427, 7.179, 22.361], [9.852, 4.439, 17.272], [0.871, 4.998, 15.662], [5.244, 5.524, 13.467], [3.701, 9.831, 14.897], [4.132, 3.634, 18.741], [9.077, 2.399, 16.488], [2.604, 1.297, 14.953], [3.478, 6.183, 9.443], [3.98, 2.498, 16.618], [9.314, 3.244, 20.242], [4.224, 6.086, 18.751], [2.461, 7.916, 13.213], [-0.069, 8.867, 17.678], [5.71, 6.084, 20.775], [6.91, 0.597, 14.763], [7.235, 9.942, 15.845], [0.303, 7.202, 20.433], [0.13, 0.254, 14.606], [6.566, 6.75, 12.331], [9.466, 8.377, 20.206]]}, "run_times": ["melt and quench of 2 cells with the learned potential PET-MAD, 64 runs (163 atoms): 3,244 to 5,828 s each on 4 vCPUs (AMD EPYC, Intel Xeon).", "r²SCAN relaxation, 127 runs (163 atoms): 108 to 819 s each on 16 vCPUs (AMD EPYC, Intel Xeon).", "HSE06 single point, 4 runs (163 atoms): 756 to 891 s each on 16 vCPUs (AMD EPYC)."]}